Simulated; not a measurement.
{"formula": "Mn(H2PO4)2·2H2O", "space_group": "P2_1/c", "property": "magnetic ground state among collinear orders", "method": {"name": "r²SCAN+U+rVV10 (U = 1.7 eV on Mn)", "program": "dft", "known_error": "On oxides and halides with a U in our tests, it told rightly whether a magnet has a net moment or is an antiferromagnet in 158 of 184, missed measured ordered moments by 0.3 μB on average, and gave an order to 10 of 11 that really have none. Its competing phases and elements may have used one too. Put on one zero, their energies agreed within 0.13 meV per atom in nine of ten, but about one magnetic run in fifty ended in another state."}, "notes": ["The moments are spins alone, and a site's is that within a sphere whose radius is about 0.4 of its atom's shortest bond.", "In our tests on oxides of divalent Mn or Ni, the gap in r²SCAN with a U was mostly too narrow, by up to 1.8 eV."], "caution": "Some of these results are doubtful; see the notes after them.", "structure": {"cell": {"a": 5.261, "b": 10.183, "c": 8.67, "beta": 124.43}, "sites": [["Mn", "2a", 0, 0, 0], ["H", "4e", 0.1205, 0.2235, 0.5096], ["H", "4e", 0.4485, 0.609, 0.0945], ["H", "4e", 0.3962, 0.0458, 0.7194], ["H", "4e", 0.3849, 0.5772, 0.3223], ["P", "4e", 0.0959, 0.7157, 0.8383], ["O", "4e", 0.0232, 0.169, 0.8571], ["O", "4e", 0.1394, 0.17, 0.614], ["O", "4e", 0.1371, 0.6368, 0.3637], ["O", "4e", 0.4076, 0.6424, 0.9741], ["O", "4e", 0.4917, 0.0363, 0.2198]], "relaxed_in": "r²SCAN+U+rVV10 (U = 1.7 eV on Mn)", "starting_structure": "a measured one from the Crystallography Open Database"}, "values": {"magnetic_order": "antiferromagnetic", "kind_of_order_is_decided_in_this_method": true, "net_moment_μB_per_formula_unit": 0.0, "site_moments_μB": {"Mn": [4.29, -4.29]}, "list_of_orders": [{"order": "spins opposed in all of the Mn–Mn pairs at 5.26 Å, all at 6.69 Å and all at 7.16 Å", "energy_meV_per_magnetic_atom": -1.5}, {"order": "the ground state's order (spins opposed in none of the Mn–Mn pairs at 5.26 Å, all at 6.69 Å and none at 7.16 Å)", "energy_meV_per_magnetic_atom": -1.4}, {"order": "spins opposed in all of the Mn–Mn pairs at 5.26 Å, half at 6.69 Å and all at 7.16 Å", "energy_meV_per_magnetic_atom": -0.8}, {"order": "spins opposed in all of the Mn–Mn pairs at 5.26 Å, half at 6.69 Å and none at 7.16 Å", "energy_meV_per_magnetic_atom": -0.8}, {"order": "parallel spins", "energy_meV_per_magnetic_atom": 0}]}, "ground_state": {"method": "r²SCAN+U+rVV10", "program": "dft", "energy_above_hull_meV_per_atom": 0}, "notes_on_the_results": {"notes": ["By their coarse meshes of k-points, the list's energies can be several meV off.", "Spins are parallel out to 5.26 Å, and opposed in all of the Mn–Mn pairs at 6.69 Å and in all at 6.83 Å. The spins form alternating (010) layers, 5.1 Å apart.", "This is the lowest state found from eight collinear starts. The list's distances and energies, per Mn, are from rougher runs with fewer k-points, on the structure relaxed from parallel spins. With the full k-points, and relaxed only where that promised a gain, this state lies 1.4 meV per Mn below parallel spins. Relaxing this order promised next to no gain, so its structure is the one to which the parallel start relaxed. The order that is lowest in the list has no final run to set against this one, so the pattern of the opposed spins is in doubt. The list leaves out further states, from −0.7 up."]}}